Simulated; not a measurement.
{"formula": "Ba2PdCu", "space_group": "P2_1/m", "property": "orbital make-up of the electronic states", "method": {"name": "r²SCAN, with Löwdin's projections of the states", "program": "our DFT code", "known_error": "In our tests on 61 crystals, our DFT code and VASP agreed within 0.05 eV on a centre and 1 point on a share nine times in ten, but another choice of orbitals often changes a share by 10 to 60% of itself, and typically moves a centre by 0.1 eV, or by 0.3 for an early metal's d and 0.7 for a metal's p."}, "notes": ["Our DFT code projects the states on free atoms' orbitals, made orthogonal by Löwdin's method, and our own script averages over energy, so counts and shares are approximate.", "A shell's centre is the mean energy of the middle 80% of its filled states, over all its element's atoms, and its marks are the means around their 10% and 90% points. Its count includes its share of the bonds, so a formally empty shell has one too.", "Energies are from the Fermi level, and states are counted down to −12 eV, or −17 for Ba 5p. A shell may have gaps between its marks, so its centre is a mean and needn't be a level. Weight in a distant band can pull a mark far out, and the centre too.", "Densities of states are of both spins, and are converged to about 5%, except beside narrow peaks and in dips. Those at the Fermi level are averaged over about 0.1 eV, so beside a steep edge they take in its tail.", "The rest of the states lies in shells that aren't named, such as most elements' outer s, or in no orbital, as between the atoms. Most metals' empty p shells aren't projected on, so their neighbours' counts and shares take in part of that weight.", "The empty d shell of Ba is projected on for the shares, and not for the counts.", "The d shell of Ba is wide enough to take in part of the neighbours' states, so its weight at the Fermi level can be too high.", "These states are calculated without spin–orbit coupling, which would split Ba 5p."], "caution": "The crystal's structure or ground state is in some doubt; see the notes after the results.", "structure": {"cell": {"a": 6.488, "b": 4.602, "c": 9.05, "beta": 110.44}, "sites": [["Ba", "2e", 0.2236, 0.25, 0.4331], ["Ba", "2e", 0.2282, 0.25, 0.9297], ["Pd", "2e", 0.6082, 0.25, 0.2773], ["Cu", "2e", 0.6119, 0.25, 0.7775]], "relaxed_in": "r²SCAN", "starting_structure": "a guess, made by putting other elements into a known structure and scaling its cell"}, "values": {"filled_shells": {"Ba 5p": {"electrons_per_atom": 6.0, "centre_eV": -14.27, "lower_mark_eV": -14.6, "upper_mark_eV": -14.0}, "Pd 4d": {"electrons_per_atom": 9.7, "centre_eV": -2.83, "lower_mark_eV": -3.6, "upper_mark_eV": -2.0}, "Cu 3d": {"electrons_per_atom": 9.9, "centre_eV": -2.77, "lower_mark_eV": -3.4, "upper_mark_eV": -2.1}}, "states_at_the_fermi_level_per_eV_per_atom": 0.66, "mean_states_per_eV_per_atom_in_ranges_from_the_fermi_level": {"−1.5 to 0 eV": 0.46, "−0.3 to 0 eV": 0.51, "0 to 0.3 eV": 0.77, "0 to 1.5 eV": 1.07}, "shares_at_the_fermi_level_percent": {"Ba 5d": 60, "Pd 4d": 4, "Cu 3d": 2, "the rest": 33}, "states_at_the_fermi_level_per_eV_per_atom_of_its_element": {"Ba 5d": 0.79, "Pd 4d": 0.12, "Cu 3d": 0.057}}, "ground_state": {"method": "r²SCAN", "program": "our DFT code", "energy_above_hull_meV_per_atom": 37, "magnetic_order": "none"}, "repeats": [{"of": "the analysis of the shells", "report": ["Our own script projected VASP's r²SCAN states of our DFT code's structure on free atoms' orbitals, made orthogonal by Löwdin's method, so counts and shares are approximate.", "Filled states per atom, of the shells that this analysis covers, with their centre, and in brackets their mean energies around the 10% and the 90% mark: Ba 5p, 6.0 electrons at −14.26 eV (−14.57 to −14.04); Pd 4d, 9.7 electrons at −2.83 eV (−3.57 to −2.05); Cu 3d, 9.9 electrons at −2.79 eV (−3.38 to −2.12).", "Energies are from the Fermi level, and states are counted down to −12 eV, or −17 for Ba 5p. A shell may have gaps between its marks, and a little weight in a distant band can pull either one far out."]}, {"of": "the analysis of the Fermi level", "report": ["Our own script projected VASP's r²SCAN states of our DFT code's structure on free atoms' orbitals, made orthogonal by Löwdin's method, so counts and shares are approximate.", "States at the Fermi level, per eV and per atom of each element: Ba 5d 0.801, Pd 4d 0.121 and Cu 3d 0.058. So the states there are 60% Ba 5d, 5% Pd 4d, 2% Cu 3d and 33% in other orbitals. The d shell of Ba is wide enough to take in part of its neighbours' states, so its share can be too high.", "All the states, of both spins, per eV and atom: 0.669 at the Fermi level. Below it they average 0.506 over 0.3 eV and 0.455 over 1.5 eV, and above it 0.774 and 1.068.", "Within 1.5 eV of the Fermi level, and averaged over about 0.1 eV, that density is highest (1.66) at the upper end of that range. It is lowest (0.068) at −0.75 eV."]}], "notes_on_the_results": {"notes": ["Within 1.5 eV of the Fermi level the density of states, per eV and atom and averaged over about 0.1 eV, is highest (1.66) at the upper end of that range. Within 1.5 eV of the Fermi level it is lowest (0.069) at −0.75 eV.", "The remaining notes are on the crystal's structure and ground state.", "Another structure of this formula, one from Alexandria in space group R3m, lies 28 meV per atom below the crystal."]}, "run_times": {"this_property": ["Our DFT code, r²SCAN single point with density of states, 2 runs (8 atoms, 240 k-points, 1,232-point k-mesh for the density of states): 29 to 30 s each on 16 vCPUs (AMD EPYC).", "Of these, the runs added for the analysis of the shells (methods run: r²SCAN) used 7.7 vCPU-minutes.", "Of these, the runs added for the analysis of the Fermi level (methods run: r²SCAN) used 8.0 vCPU-minutes.", "A calculation may also rest on runs that weren't added for it."]}}